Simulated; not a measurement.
{"formula": "Rb5AuBi2", "space_group": "R-3m", "property": "band gap", "method": {"name": "HSE06, without phonons or spin–orbit coupling, but for the values that name the coupling", "program": "dft", "known_error": "In our tests on 56 compounds of Tl, Pb or Bi, HSE06 without spin–orbit coupling missed the measured gap by 0.5 eV on average, and was usually too wide."}, "notes": ["The change that spin–orbit coupling makes to the gap is from HSE06 made self-consistent with it.", "The gap with the coupling is the one to compare with measurement.", "In our tests on 16 gaps under 4 eV, HSE06 with the coupling was 0.2 eV narrower than measured on average, and it can be 1 eV narrower in an ionic crystal.", "Coordinates of k are in the reciprocal axes of the conventional cell.", "The remaining notes are on the crystal's structure and ground state.", "The ground state's two gaps alone don't show whether spin–orbit coupling has inverted the bands."], "caution": "Some of these results are doubtful; see the notes after them.", "structure": {"cell": {"a": 6.22, "c": 29.82}, "sites": [["Rb", "3a", 0, 0, 0], ["Rb", "6c", 0, 0, 0.1369], ["Rb", "6c", 0, 0, 0.2832], ["Au", "3b", 0, 0, 0.5], ["Bi", "6c", 0, 0, 0.4085]], "relaxed_in": "r²SCAN+rVV10", "starting_structure": "a calculated one from the Alexandria database"}, "values": {"band_gap_eV": 0.85, "gap_type": "indirect", "valence_top_at": "zone-boundary point k = (0.5, 0, 0.5)", "conduction_bottom_at": "Γ", "least_direct_gap_eV": 1.08, "least_direct_gap_at": "Γ", "band_gap_with_spin_orbit_eV": 0.42, "least_direct_gap_with_spin_orbit_eV": 0.65}, "ground_state": {"method": "r²SCAN+rVV10", "program": "dft", "energy_above_hull_meV_per_atom": 0, "band_gap_eV": 0.72, "band_gap_with_spin_orbit_eV": 0.37, "magnetic_order": "none"}, "notes_on_the_results": {"notes": ["In so narrow a gap the coupling may have inverted the bands, which this calculation doesn't check."]}, "run_times": {"this_property": ["HSE06 single point with band energies, 3 runs (8 atoms): from 15 s (25 k-points, bands at 3 k-points) to 23 s (49 k-points, bands at 3 k-points) on 16 vCPUs (AMD EPYC), summing to 56 s.", "HSE06+SOC single point with band energies (8 atoms, 36 k-points, bands at 2 k-points): 1.7 min on 32 vCPUs (AMD EPYC).", "Together these used 68 vCPU-minutes."]}}